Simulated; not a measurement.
{"material": "AlN with Be on 25% of the cation sites and Si on 25% of the cation sites, stress-free", "wanted": "its permittivity, stiffness and piezoelectric constants", "series": ["AlN with 12 X on cation sites and 12 Si on cation sites, in a cell of 48 formula units, stress-free: the element X changes", "AlN with 12 Be on cation sites and 12 X on cation sites, in a cell of 48 formula units, stress-free: the element X changes", "AlN with n Be on cation sites and n Si on cation sites, in a cell of 48 formula units, stress-free: the number n changes"], "method": "Plane-wave PAW DFT in our DFT code, at 0 K, in a neutral periodic cell of 48 formula units, Al24Be12Si12N48, with a smooth cutoff centred at 570 eV (510 in HSE06). Structures were searched with the learned potential PET-MAD, and relaxed on the forces of r²SCAN+rVV10. The cations are in one fixed quasi-random arrangement. The cell's a and c are relaxed, and it keeps its hexagonal shape. Values in r²SCAN, PBEsol, LDA and HSE06 are each relaxed again in that functional, on its own lattice. Gaps are between the last filled and the first empty level on four k-points that include Γ, after a search for lower electronic states. Optical permittivities and Born charges are by perturbation theory, on k-points that our DFT code refines. The ions' harmonic response, the stiffness and the Berry phases are by finite differences on the k-point (¼, ¼, ¼), and in HSE06 on those four points.", "definitions": "Permittivities are relative and at fixed strain, stiffnesses are at fixed field, and piezoelectric constants are the proper ones. All are those of one domain, with no part from moving walls, hopping defects or a change of phase. Axis 3 is c, from a cation to the anion that it bonds along c, and the tensors are averaged about it. d33f = e33/C33 and e31f = e31 − e33·C13/C33 are a clamped film's, kt² = e33²/(e33² + ε₀·ε33·C33), and the sound speed is the longitudinal one at open circuit. The effective polar frequency is that at which one vibration with all the Born charges' strength would give the ions' part of the permittivity. The shifts are means along axis 3, for a field or a strain along it, and linearity is tested only there. Coordinations are Hoppe's effective ones.", "known_errors": ["Mean errors of r²SCAN+rVV10 against measurements at room temperature, with marks that were set beforehand: undoped wurtzites' stiffness, 5% on 15 values (mark 10%); undoped wurtzites' piezoelectric constants, 17% on 6 values (mark 20%); undoped wurtzites' static permittivity, 8% on 5 values (mark 15%); AlScN's stiffness, 5% on 14 values (mark 10%) and 8% on 6 changes with doping (mark 50%); AlScN's piezoelectric constants e, 10% on 11 values (mark 20%) and 22% on 2 changes with doping (mark 50%); AlScN's piezoelectric constants d, 13% on 7 values (mark 30%); d33 in wurtzite alloys other than AlScN, 57% on 4 values (mark 30%), which misses; their gain in d33, 37% on 6 changes with doping (mark 50%); AlN alloys' coupling, 36% on 7 values (mark 30%) and 65% on 2 changes with doping (mark 50%), which misses; AlN alloys' sound speed, 6% on 5 values (mark 7%) and 20% on 3 changes with doping (mark 50%); AlN alloys' static permittivity, 19% on 8 values (mark 20%); wurtzites' optical permittivity, 12% on 11 values (mark 10%) and 37% on 5 changes with doping (mark 50%), which misses.", "For AlN and its alloys alone, the sizes were off by these amounts: static permittivity −35 to +15% (9 values); constants e −13 to +24% (14 values); constants d −22 to +28% (9 values); coupling −4 to +94% (7 values); stiffness −16 to +14% (19 values); optical permittivity −6 to −3% (3 values).", "Most alloys' measured values are films' or resonators', and laboratories differ by up to about half, so that error may not all be the method's. Strained films, GaN's piezoelectric constants and hosts other than AlN, GaN and ZnO weren't checked against measurements.", "Against denser k-meshes, in three alloys, the semilocal permittivities, stiffnesses and e33 moved by 0.2% at most, and the shears' e by under 2%.", "In 8 polar cells VASP, along our DFT code's patterns of shifts, differed on average by 12.6% in the ions' part of ε33, 1.2% in e33 and 0.3% in C33.", "In 12 nitride alloys, the standard deviation between two or three quasi-random arrangements was 0 to 8% in e33, 1 to 12% in d33f and 0 to 5% in ε33."], "phases": {"wurtzite": {"static_permittivity_33": {"r²SCAN+rVV10": 10.03, "r²SCAN": 10.08, "PBEsol": 10.63, "LDA": 10.34, "HSE06": 9.99}, "static_permittivity_11": {"r²SCAN+rVV10": 8.91, "r²SCAN": 8.97, "PBEsol": 9.36, "LDA": 9.13, "HSE06": 8.88}, "optical_permittivity_33": {"r²SCAN+rVV10": 4.48, "r²SCAN": 4.46, "PBEsol": 4.88, "LDA": 4.79, "HSE06": 4.4}, "optical_permittivity_11": {"r²SCAN+rVV10": 4.31, "r²SCAN": 4.3, "PBEsol": 4.67, "LDA": 4.59, "HSE06": 4.24}, "e33_C_per_m2": {"r²SCAN+rVV10": 1.09, "r²SCAN": 1.03, "PBEsol": 1.23, "LDA": 1.31, "HSE06": 1.13}, "e31_C_per_m2": {"r²SCAN+rVV10": -0.33, "r²SCAN": -0.3, "PBEsol": -0.41, "LDA": -0.45, "HSE06": -0.34}, "e15_C_per_m2": {"r²SCAN+rVV10": -0.15, "r²SCAN": -0.13, "PBEsol": -0.22, "LDA": -0.24, "HSE06": -0.16}, "d33_pm_per_V": {"r²SCAN+rVV10": 3.2, "r²SCAN": 3.1, "PBEsol": 4.1, "LDA": 4.1, "HSE06": 3.4}, "d31_pm_per_V": {"r²SCAN+rVV10": -1.2, "r²SCAN": -1.1, "PBEsol": -1.6, "LDA": -1.7, "HSE06": -1.3}, "d15_pm_per_V": {"r²SCAN+rVV10": -1.2, "r²SCAN": -1.0, "PBEsol": -1.8, "LDA": -1.9, "HSE06": -1.3}, "d33f_pm_per_V": {"r²SCAN+rVV10": 2.64, "r²SCAN": 2.51, "PBEsol": 3.2, "LDA": 3.25, "HSE06": 2.76}, "e31f_C_per_m2": {"r²SCAN+rVV10": -0.6, "r²SCAN": -0.55, "PBEsol": -0.74, "LDA": -0.79, "HSE06": -0.62}, "thickness_coupling_kt2_percent": {"r²SCAN+rVV10": 3.1, "r²SCAN": 2.8, "PBEsol": 4.0, "LDA": 4.5, "HSE06": 3.4}, "C33_GPa": {"r²SCAN+rVV10": 414, "r²SCAN": 412, "PBEsol": 386, "LDA": 404, "HSE06": 410}, "C11_GPa": {"r²SCAN+rVV10": 413, "r²SCAN": 410, "PBEsol": 387, "LDA": 406, "HSE06": 411}, "C12_GPa": {"r²SCAN+rVV10": 125, "r²SCAN": 122, "PBEsol": 123, "LDA": 130, "HSE06": 125}, "C13_GPa": {"r²SCAN+rVV10": 101, "r²SCAN": 100, "PBEsol": 102, "LDA": 107, "HSE06": 104}, "C44_GPa": {"r²SCAN+rVV10": 130, "r²SCAN": 130, "PBEsol": 119, "LDA": 124, "HSE06": 130}, "sound_speed_along_c_km_per_s": {"r²SCAN+rVV10": 11.48, "r²SCAN": 11.45, "PBEsol": 11.15, "LDA": 11.31, "HSE06": 11.43}, "gap_eV": {"r²SCAN+rVV10": 4.38, "r²SCAN": 4.4, "PBEsol": 3.67, "LDA": 3.71, "HSE06": 5.15}, "lattice_constants_A": {"r²SCAN+rVV10": [3.0, 4.826], "r²SCAN": [3.004, 4.832], "PBEsol": [3.005, 4.833], "LDA": [2.982, 4.795], "HSE06": [2.999, 4.818]}, "what_explains_them_in_r²SCAN+rVV10": {"c_over_a": 1.609, "mean_u": 0.3791, "least_and_most_buckling_of_a_column_A": [0.5, 0.71], "volume_per_cation_site_A3": 18.81, "density_g_per_cm3": 3.247, "by_element": {"Al": {"coordination": 3.9, "bond_A": 1.869, "bader_charge_e": 2.5, "born_charge_11_33_e": [2.58, 2.74], "shift_against_N_pm_per_MV_per_cm": 0.23, "shift_against_N_pm_per_percent_of_strain": 1.04}, "Be": {"coordination": 3.7, "bond_A": 1.782, "bader_charge_e": 1.73, "born_charge_11_33_e": [1.79, 1.85], "shift_against_N_pm_per_MV_per_cm": 0.25, "shift_against_N_pm_per_percent_of_strain": 0.04}, "Si": {"coordination": 3.9, "bond_A": 1.754, "bader_charge_e": 3.16, "born_charge_11_33_e": [3.08, 3.24], "shift_against_N_pm_per_MV_per_cm": 0.18, "shift_against_N_pm_per_percent_of_strain": 0.53}, "N": {"coordination": 3.8, "bond_A": 1.815, "bader_charge_e": -2.47, "born_charge_11_33_e": [-2.51, -2.64]}}, "largest_shear_stress_that_the_held_shape_leaves_GPa": 0.8, "effective_polar_frequency_11_33_per_cm": [652, 625], "ions'_part_of_the_permittivity_33": {"linear": 5.55, "between fields of ±1 MV/cm": 5.55}, "with_the_ions_clamped": {"e33_C_per_m2": -0.53, "C33_GPa": 534}, "ions'_part_of_e33_C_per_m2": {"linear": 1.63, "between strains of ±0.5%": 1.63}}}}, "changes": {"from": "AlN, stress-free", "the wurtzite phase's static permittivity along c": {"r²SCAN+rVV10": 0.88, "r²SCAN": 0.91, "PBEsol": 0.84, "LDA": 0.81, "HSE06": 0.84, "methods_agree_on_the_sign": "yes"}, "the wurtzite phase's e33, in C/m²": {"r²SCAN+rVV10": -0.42, "r²SCAN": -0.43, "PBEsol": -0.36, "LDA": -0.33, "HSE06": -0.4, "methods_agree_on_the_sign": "yes"}, "the wurtzite phase's d33 with its plane clamped, in pm/V": {"r²SCAN+rVV10": -1.28, "r²SCAN": -1.3, "PBEsol": -1.28, "LDA": -1.18, "HSE06": -1.26, "methods_agree_on_the_sign": "yes"}, "the wurtzite phase's thickness coupling kt², in %": {"r²SCAN+rVV10": -3.7, "r²SCAN": -3.6, "PBEsol": -3.6, "LDA": -3.4, "HSE06": -3.7, "methods_agree_on_the_sign": "yes"}, "the wurtzite phase's C33, in GPa": {"r²SCAN+rVV10": 30, "r²SCAN": 28, "PBEsol": 32, "LDA": 33, "HSE06": 29, "methods_agree_on_the_sign": "yes"}}, "r²SCAN+rVV10_structure_of_the_wurtzite_phase": {"cell_A": [[9.0, 0.0, 0.0], [0.0, 10.392, 0.0], [0.0, 0.0, 9.652]], "fractional_positions": {"Al": "0.0078 0.9952 0.0031; 0.1706 0.2494 0.0056; 0.0083 0.9980 0.4982; 0.1737 0.2448 0.4999; 0.0088 0.1621 0.7491; 0.1773 0.4168 0.7514; 0.0011 0.6716 0.2415; 0.0089 0.5016 0.4995; 0.0086 0.6721 0.7523; 0.3213 0.1573 0.2470; 0.4892 0.4150 0.2427; 0.4891 0.2444 0.5092; 0.4905 0.9237 0.2440; 0.4837 0.9227 0.7538; 0.8344 0.2451 0.0015; 0.6629 0.9986 0.4996; 0.8381 0.2459 0.4954; 0.6598 0.1690 0.7524; 0.8356 0.4159 0.7490; 0.6602 0.4994 0.9919; 0.8379 0.9263 0.2455; 0.6608 0.4965 0.5068; 0.8359 0.7560 0.5008; 0.6603 0.6671 0.7515", "Be": "0.0232 0.1579 0.2583; 0.1714 0.4093 0.2516; 0.1709 0.9278 0.2516; 0.1775 0.9196 0.7508; 0.3313 0.9969 0.0030; 0.3244 0.0024 0.5120; 0.3317 0.1621 0.7502; 0.4951 0.4112 0.7517; 0.3319 0.4995 0.0000; 0.3342 0.6658 0.7425; 0.6622 0.9977 0.0000; 0.8214 0.7595 0.0017", "Si": "0.0074 0.5011 0.0028; 0.1769 0.7536 0.9945; 0.1689 0.7602 0.5048; 0.4931 0.2445 0.9909; 0.4969 0.7531 0.9919; 0.3284 0.6602 0.2409; 0.3336 0.4968 0.5059; 0.4963 0.7563 0.5017; 0.6629 0.1675 0.2462; 0.8350 0.4160 0.2492; 0.6672 0.6680 0.2468; 0.8337 0.9185 0.7595", "N": "0.0102 0.0018 0.1952; 0.1606 0.2569 0.1975; 0.0040 0.1657 0.4356; 0.1790 0.4229 0.4370; 0.9946 0.9893 0.6955; 0.1736 0.2500 0.6925; 0.0015 0.1652 0.9413; 0.1660 0.4264 0.9463; 0.9925 0.4962 0.1875; 0.1779 0.7456 0.1807; 0.0111 0.6737 0.4382; 0.1754 0.9090 0.4360; 0.0022 0.5034 0.6900; 0.1770 0.7495 0.6814; 0.0095 0.6657 0.9515; 0.1728 0.9064 0.9348; 0.3232 0.9931 0.1811; 0.5032 0.2456 0.1825; 0.3353 0.1547 0.4376; 0.4901 0.4202 0.4379; 0.3229 0.0054 0.6878; 0.4942 0.2543 0.6965; 0.3385 0.1618 0.9432; 0.4911 0.4092 0.9461; 0.3256 0.5054 0.1874; 0.4987 0.7386 0.1859; 0.3347 0.6669 0.4331; 0.4972 0.9074 0.4385; 0.3417 0.5068 0.6825; 0.4945 0.7489 0.6784; 0.3375 0.6691 0.9386; 0.5009 0.9112 0.9495; 0.6651 0.0104 0.1879; 0.8176 0.2589 0.1958; 0.6623 0.1689 0.4288; 0.8344 0.4220 0.4302; 0.6716 0.9950 0.6945; 0.8338 0.2482 0.6883; 0.6585 0.1664 0.9459; 0.8439 0.4238 0.9458; 0.6722 0.5051 0.1959; 0.8205 0.7494 0.1889; 0.6563 0.6700 0.4326; 0.8325 0.9188 0.4379; 0.6636 0.4984 0.6961; 0.8322 0.7566 0.6951; 0.6590 0.6730 0.9456; 0.8275 0.9138 0.9402"}}, "run_times": ["one phase's search with PET-MAD, and its r²SCAN+rVV10 relaxations in our DFT code, 2 runs (96 atoms): 109 to 128 s each on 8 vCPUs (AMD EPYC, Intel Xeon).", "r²SCAN+rVV10 relaxations and responses to fields and strains, for 1 phase, in our DFT code (96 atoms): 469 s on 16 vCPUs (AMD EPYC).", "the phases relaxed again in r²SCAN, in our DFT code, with steps from PET-MAD (96 atoms): 31 s on 8 vCPUs (AMD EPYC).", "r²SCAN relaxations and responses to fields and strains, for 1 phase, in our DFT code (96 atoms): 471 s on 16 vCPUs (Intel Xeon).", "the phases relaxed again in PBEsol, in our DFT code, with steps from PET-MAD (96 atoms): 26 s on 8 vCPUs (AMD EPYC).", "PBEsol relaxations and responses to fields and strains, for 1 phase, in our DFT code (96 atoms): 514 s on 16 vCPUs (Intel Xeon).", "the phases relaxed again in LDA, in our DFT code, with steps from PET-MAD (96 atoms): 71 s on 8 vCPUs (Intel Xeon).", "LDA relaxations and responses to fields and strains, for 1 phase, in our DFT code (96 atoms): 276 s on 16 vCPUs (AMD EPYC).", "HSE06 relaxations and responses to fields and strains, for 1 phase, in our DFT code (96 atoms): 3,284 s on 16 vCPUs (Intel Xeon)."]}